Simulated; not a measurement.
{"formula": "CdTe", "space_group": "F-43m", "property": "a dopant's or impurity's charge states, levels and formation energy", "of": {"defect": "Pt on Cd's site"}, "series": ["Guests on Cd's site in CdTe (F-43m)", "Pt on Cd's site in different crystals"], "results": {"r²SCAN+rVV10": {"method": {"name": "r²SCAN+rVV10 supercell at one k-point, searched from several starting structures in PBEsol, with more supplied afterwards, corrected for its size, and set against HSE06's band edges, with the energies of the states that are stable or nearly so from a larger supercell of 128 atoms at four k-points", "program": "VASP 6.6.1 for the supercells and the alignment of the band edges, and our DFT code for the host's permittivities, gap in HSE06 and competing phases, with our own scripts for the search, the relaxations and the size correction", "known_error": "As it's run here, against 33 measured levels of 4d and 5d metals on a site (21 in Si or Ge), this method was 0.18 eV off on average, or 14% of the gap (35% at worst), and mostly too high, where guessing mid-gap is 26% off. Any that it didn't find in the gap (5) count as at its edge. That passed our mark. The tests of the method as it's run here weren't blind: the calculation, and our rules for which values count, were refined after results on those cases had been seen, though nothing was fitted to them. Formation energies were checked only for 8 interstitial 3d metals in Si, and were 0.43 eV (16%) from measured ones on average, and mostly too low.", "formation_energies": "They are VASP's, all raised by 0.07 eV, which is our DFT code's difference from it on single points at a charge of 0, each with its own elements. That is because VASP's PAW files here are lighter."}, "values": {"host_band_gap_in_HSE06_eV": 1.57, "stable_charges": [1, 0, -1], "transition_levels": [{"charges": "+1/0", "above_valence_band_eV": 0.42, "below_conduction_band_eV": 1.16}, {"charges": "0/-1", "above_valence_band_eV": 1.06, "below_conduction_band_eV": 0.52}], "formation_energy_with_fermi_level_at_valence_band_top_eV": {"+1": 1.88, "0": 2.3, "-1": 3.36, "-2": 4.98}, "formation_energy_with_fermi_level_in_mid_gap_eV": 2.3, "growth_for_these_energies": {"chemical_potentials_from_elements_at_0_K_eV": {"Pt": 0.0, "Cd": 0.0}}, "unpaired_electrons": {"+1": 3, "0": 2, "-1": 1}, "capture_of_a_carrier": {"charge_before": -1, "captures": "hole", "zero_phonon_line_eV": 1.06, "relaxation_energy_eV": 0.2, "mean_phonon_energy_meV": 11, "huang_rhys_factor": 17.7, "classical_barrier_to_nonradiative_capture_eV": 0.91, "emission_peak_if_radiative_eV": 0.86, "emission_width_at_300_K_eV": 0.24}}, "bader_charges": {"method": "Bader's partition of r²SCAN+rVV10's density in our DFT code, on VASP's structures and spins, in units of e. They are usually much smaller than formal charges.", "by_the_cell's_charge": {"+1": {"guest": -0.25, "atom_that_it_replaces": 0.61, "nearest_neighbours": [{"element": "Te", "count": 4, "mean_charge": -0.32, "in_the_perfect_crystal": -0.61}]}, "0": {"guest": -0.29, "atom_that_it_replaces": 0.61, "nearest_neighbours": [{"element": "Te", "count": 4, "mean_charge": -0.37, "in_the_perfect_crystal": -0.61}]}, "−1": {"guest": -0.42, "atom_that_it_replaces": 0.61, "nearest_neighbours": [{"element": "Te", "count": 4, "mean_charge": -0.39, "in_the_perfect_crystal": -0.61}]}}}, "second_code": {"method": "Our DFT code repeated the stable states in r²SCAN+rVV10 as single points on VASP's structures and spins, with its own PAW files and its own energies of the elements. It then searched each for a lower electronic state, with the spin free and the atoms held. The structures, the band edges, any change in a larger supercell and any hydrogen-like estimate are taken from the first calculation, so those aren't checked.", "levels_above_valence_band": {"(+1/0)": {"VASP_eV": 0.42, "dft_eV": 0.42, "difference_as_percent_of_the_gap": 0.3}, "(0/−1)": {"VASP_eV": 1.06, "dft_eV": 1.07, "difference_as_percent_of_the_gap": 0.4}}, "formation_energy_from_the_elements_in_mid_gap": {"VASP_eV": 2.23, "dft_eV": 2.3, "difference_as_percent": 3.3}, "search_by_charge": {"+1": "It found no state more than 0.05 eV lower.", "0": "It found no state more than 0.05 eV lower.", "−1": "It found no state more than 0.05 eV lower."}}}, "HSE06": {"method": {"name": "HSE06 supercell at one k-point, with the atoms relaxed from where r²SCAN+rVV10 left them after a search in PBEsol, and also from where the other hybrid did, and from the structures that were supplied afterwards, and corrected for its size, with r²SCAN+rVV10's changes of energy in a larger supercell of 128 atoms at four k-points", "program": "Our DFT code, after the semilocal runs in VASP 6.6.1, with our own scripts for the search, the relaxations and the size correction", "known_error": "As it's run here, against 33 measured levels of 4d and 5d metals on a site (21 in Si or Ge), this method was 0.12 eV off on average, or 10% of the gap (32% at worst), and mostly too high, where guessing mid-gap is 26% off. Any that it didn't find in the gap (6) count as at its edge. That passed our mark. The tests of the method as it's run here weren't blind: the calculation, and our rules for which values count, were refined after results on those cases had been seen, though nothing was fitted to them."}, "values": {"host_band_gap_eV": 1.58, "stable_charges": [1, 0, -1], "transition_levels": [{"charges": "+1/0", "above_valence_band_eV": 0.3, "below_conduction_band_eV": 1.28}, {"charges": "0/-1", "above_valence_band_eV": 0.99, "below_conduction_band_eV": 0.59}], "capture_of_a_carrier": {"charge_before": -1, "captures": "hole", "zero_phonon_line_eV": 0.99, "relaxation_energy_eV": 0.23, "mean_phonon_energy_meV": 11, "huang_rhys_factor": 20.1, "classical_barrier_to_nonradiative_capture_eV": 0.63, "emission_peak_if_radiative_eV": 0.76, "emission_width_at_300_K_eV": 0.26}}}, "DD-RSH-CAM": {"method": {"name": "DD-RSH-CAM supercell at one k-point, with the atoms relaxed from where r²SCAN+rVV10 left them after a search in PBEsol, and from the structures that were supplied afterwards, and corrected for its size, with r²SCAN+rVV10's changes of energy in a larger supercell of 128 atoms at four k-points", "program": "Our DFT code, after the semilocal runs in VASP 6.6.1, with our own scripts for the search, the relaxations and the size correction", "known_error": "As it's run here, against 31 measured levels of 4d and 5d metals on a site (21 in Si or Ge), this method was 0.17 eV off on average, or 13% of the gap (32% at worst), and mostly too high, where guessing mid-gap is 25% off. Any that it didn't find in the gap (6) count as at its edge. That passed our mark. It gave no value for 2 more. The tests of the method as it's run here weren't blind: the calculation, and our rules for which values count, were refined after results on those cases had been seen, though nothing was fitted to them."}, "values": {"host_band_gap_eV": 1.96, "stable_charges": [1, 0, -1, -2], "transition_levels": [{"charges": "+1/0", "above_valence_band_eV": 0.41, "below_conduction_band_eV": 1.55}, {"charges": "0/-1", "above_valence_band_eV": 1.16, "below_conduction_band_eV": 0.81}, {"charges": "-1/-2", "above_valence_band_eV": 1.91, "below_conduction_band_eV": 0.06}], "capture_of_a_carrier": {"charge_before": -1, "captures": "hole", "zero_phonon_line_eV": 1.16, "relaxation_energy_eV": 0.14, "mean_phonon_energy_meV": 18, "huang_rhys_factor": 8.0, "classical_barrier_to_nonradiative_capture_eV": 1.83, "emission_peak_if_radiative_eV": 1.01, "emission_width_at_300_K_eV": 0.2}}}}, "formation_energy_from_the_elements_in_mid_gap": {"about": "The guest comes from its element at 0 K, and any atom that it replaces returns to its own, so no compound limits their chemical potentials. The Fermi level is in the middle of HSE06's gap, and each method has its own lowest charge there. The elements have r²SCAN's structures and magnetic orders in each method, but for weak moments and moves worth under 0.05 eV, and any change that r²SCAN found in a larger supercell is added in each. Unless it's noted otherwise, the r²SCAN and rev-vdW-DF2 values are VASP's, shifted by our DFT code's difference from it on single points in r²SCAN. The HSE06 value comes from the same code and supercells as its levels, with no dispersion forces. The rev-vdW-DF2 value comes from single points in VASP on r²SCAN's structures and spins, at each charge within 0.5 eV of the lowest in r²SCAN. HSE06's and rev-vdW-DF2's formation energies haven't been checked against measurements. HSE06's value rests on elemental Pt, and a hybrid is poorly suited to a metal with partly filled d bands.", "r²SCAN+rVV10": {"program": "VASP, shifted towards our DFT code", "charge": 0, "energy_eV": 2.3}, "HSE06": {"program": "our DFT code", "charge": 0, "energy_eV": 2.03, "by_charge_with_fermi_level_at_valence_band_top_eV": {"+1": 1.73, "0": 2.03, "−1": 3.02}}, "rev-vdW-DF2": {"program": "VASP, shifted towards our DFT code", "charge": 0, "energy_eV": 2.08}, "agreement": {"on_the_sign": "they agree", "spread_eV": 0.27, "spread_as_percent_of_the_mean_size": 13}}, "explaining_quantities": {"about": "These are for the first supercell, and the charges that came out stable, except those whose energy is only an estimate. Each functional relaxes from the last one's structure, and stops once it's predicted to gain under 8 meV more (16 in r²SCAN, after its first step), so distances may be a few hundredths of an Å off its own minimum, or still the last one's. One k-point can split bonds that should be equal, by as much as 6% for a soft centre in a narrow gap, and so a splitting of that size doesn't show a real distortion. A guest's move off its site may be false too. Orbitals are Kohn–Sham ones at the supercell's one k-point, which misses the band edges, and count from that functional's own valence-band top with no correction for the cell's charge, so they aren't transition levels. The nearest atoms needn't all be bonded.", "host_band_edges_on_r²SCAN+rVV10's_structure_with_the_mean_potentials_aligned": {"r²SCAN+rVV10": {"valence_band_top_eV": 0.0, "conduction_band_bottom_eV": 1.17}, "HSE06": {"valence_band_top_eV": -0.25, "conduction_band_bottom_eV": 1.32}}, "host_static_permittivity_in_r²SCAN_principal_values": [10.4, 10.4, 10.4], "r²SCAN+rVV10": {"moments_and_shares": "within VASP's atomic spheres", "nearest_atoms_of_the_replaced_atom_Å": {"Te": [2.81, 2.82, 2.83, 2.83]}, "by_charge": {"+1": {"nearest_atoms_Å": {"Te": [2.63, 2.64, 2.64, 2.65]}, "guest_off_its_site_Å": 0.04, "largest_move_of_a_host_atom_Å": 0.21, "the_cell's_moment_μB": 3, "moment_on_the_guest_μB": 0.92, "highest_filled_orbital": {"eV": 0.08, "percent_on_the_guest": 18}, "lowest_empty_orbital": {"eV": 0.23, "percent_on_the_guest": 49}}, "0": {"nearest_atoms_Å": {"Te": [2.63, 2.63, 2.68, 2.68]}, "guest_off_its_site_Å": 0.19, "largest_move_of_a_host_atom_Å": 0.26, "the_cell's_moment_μB": 2, "moment_on_the_guest_μB": 0.75, "highest_filled_orbital": {"eV": 0.18, "percent_on_the_guest": 25}, "lowest_empty_orbital": {"eV": 0.71, "percent_on_the_guest": 53}}, "-1": {"nearest_atoms_Å": {"Te": [2.64, 2.64, 2.65, 2.65]}, "guest_off_its_site_Å": 0.05, "largest_move_of_a_host_atom_Å": 0.25, "the_cell's_moment_μB": 1, "moment_on_the_guest_μB": 0.44, "highest_filled_orbital": {"eV": 0.68, "percent_on_the_guest": 56}, "lowest_empty_orbital": {"eV": 1.13, "percent_on_the_guest": 57}}}}, "HSE06": {"moments_and_shares": "Hirshfeld's and Voronoi's, in our DFT code", "nearest_atoms_of_the_replaced_atom_Å": {"Te": [2.81, 2.82, 2.83, 2.83]}, "by_charge": {"+1": {"nearest_atoms_Å": {"Te": [2.64, 2.64, 2.65, 2.65]}, "guest_off_its_site_Å": 0.04, "largest_move_of_a_host_atom_Å": 0.2, "the_cell's_moment_μB": 3, "moment_on_the_guest_μB": 1.06, "highest_filled_orbital": {"eV": 0.0, "percent_on_the_guest": 8}, "lowest_empty_orbital": {"eV": 0.64, "percent_on_the_guest": 36}}, "0": {"no_atom_moved_in_this_functional": true, "nearest_atoms_Å": {"Te": [2.63, 2.63, 2.68, 2.68]}, "guest_off_its_site_Å": 0.19, "largest_move_of_a_host_atom_Å": 0.26, "the_cell's_moment_μB": 2, "moment_on_the_guest_μB": 0.88, "highest_filled_orbital": {"eV": 0.1, "percent_on_the_guest": 13}, "lowest_empty_orbital": {"eV": 1.16, "percent_on_the_guest": 41}}, "-1": {"no_atom_moved_in_this_functional": true, "nearest_atoms_Å": {"Te": [2.64, 2.64, 2.65, 2.65]}, "guest_off_its_site_Å": 0.05, "largest_move_of_a_host_atom_Å": 0.25, "the_cell's_moment_μB": 1, "moment_on_the_guest_μB": 0.52, "highest_filled_orbital": {"eV": 0.57, "percent_on_the_guest": 36}, "lowest_empty_orbital": {"eV": 1.72, "percent_on_the_guest": 47}}}}, "DD-RSH-CAM": {"moments_and_shares": "Hirshfeld's and Voronoi's, in our DFT code", "nearest_atoms_of_the_replaced_atom_Å": {"Te": [2.81, 2.82, 2.83, 2.83]}, "by_charge": {"+1": {"nearest_atoms_Å": {"Te": [2.63, 2.63, 2.64, 2.64]}, "guest_off_its_site_Å": 0.06, "largest_move_of_a_host_atom_Å": 0.22, "the_cell's_moment_μB": 3, "moment_on_the_guest_μB": 1.09, "highest_filled_orbital": {"eV": -0.04, "percent_on_the_guest": 6}, "lowest_empty_orbital": {"eV": 0.98, "percent_on_the_guest": 37}}, "0": {"no_atom_moved_in_this_functional": true, "nearest_atoms_Å": {"Te": [2.63, 2.63, 2.68, 2.68]}, "guest_off_its_site_Å": 0.19, "largest_move_of_a_host_atom_Å": 0.26, "the_cell's_moment_μB": 2, "moment_on_the_guest_μB": 0.94, "highest_filled_orbital": {"eV": 0.05, "percent_on_the_guest": 8}, "lowest_empty_orbital": {"eV": 1.55, "percent_on_the_guest": 42}}, "-1": {"nearest_atoms_Å": {"Te": [2.65, 2.65, 2.67, 2.67]}, "guest_off_its_site_Å": 0.05, "largest_move_of_a_host_atom_Å": 0.24, "the_cell's_moment_μB": 1, "moment_on_the_guest_μB": 0.59, "highest_filled_orbital": {"eV": 0.52, "percent_on_the_guest": 33}, "lowest_empty_orbital": {"eV": 2.26, "percent_on_the_guest": 51}}, "-2": {"nearest_atoms_Å": {"Te": [2.61, 2.62, 2.63, 2.63]}, "guest_off_its_site_Å": 0.08, "largest_move_of_a_host_atom_Å": 0.27, "the_cell's_moment_μB": 0, "highest_filled_orbital": {"eV": 1.08, "percent_on_the_guest": 38}, "lowest_empty_orbital": {"eV": 3.03, "percent_on_the_guest": 2}}}}}, "structure": {"host": {"relaxed_in": "r²SCAN+rVV10", "relaxed_by": "our DFT code", "cell": {"a": 6.517}, "sites": [["Cd", "4a", 0, 0, 0], ["Te", "4c", 0.25, 0.25, 0.25]], "starting_structure": "a measured one from the Crystallography Open Database"}, "defect_in_r²SCAN+rVV10": {"supercell_vectors_Å": [[9.775, 0.0, -9.775], [0.0, 9.775, -9.775], [9.775, 9.775, 0.0]], "the_16_nearest_atoms_from_the_guest_by_charge_Å": {"+1": [["Te", 1.51, 1.55, 1.5], ["Te", -1.5, 1.56, -1.5], ["Te", 1.55, -1.49, -1.54], ["Te", -1.54, -1.5, 1.55], ["Cd", -3.24, -3.2, -0.01], ["Cd", -0.01, -3.21, -3.24], ["Cd", 0.02, -3.2, 3.25], ["Cd", 3.25, -3.21, 0.02], ["Cd", -3.24, 0.04, -3.24], ["Cd", 3.24, 0.03, 3.25], ["Cd", -3.25, 0.06, 3.25], ["Cd", 3.26, 0.06, -3.25], ["Cd", 0.02, 3.29, -3.24], ["Cd", -3.25, 3.29, 0.02], ["Cd", 3.25, 3.29, -0.01], ["Cd", -0.01, 3.29, 3.25]], "0": [["Te", 1.62, 1.28, 1.63], ["Te", -1.64, 1.26, -1.64], ["Te", -1.5, -1.66, 1.48], ["Te", 1.47, -1.66, -1.51], ["Cd", -3.24, 3.01, -0.05], ["Cd", 3.24, 3.02, 0.04], ["Cd", -0.05, 3.01, -3.25], ["Cd", 0.04, 3.02, 3.25], ["Cd", 3.22, -0.17, -3.24], ["Cd", -3.23, -0.17, 3.22], ["Cd", 3.2, -3.37, -0.02], ["Cd", -0.02, -3.37, 3.21], ["Cd", -3.22, -3.38, 0.01], ["Cd", 0.0, -3.38, -3.22], ["Cd", 3.3, -0.21, 3.31], ["Cd", -3.32, -0.22, -3.32]], "-1": [["Te", -1.43, -1.65, 1.49], ["Te", 1.46, -1.64, -1.48], ["Te", -1.52, 1.5, -1.56], ["Te", 1.55, 1.48, 1.56], ["Cd", -3.12, -0.1, 3.17], ["Cd", 3.15, -0.09, -3.16], ["Cd", -3.19, 3.2, -0.07], ["Cd", 3.21, 3.2, 0.08], ["Cd", -3.19, 0.03, -3.23], ["Cd", 0.08, 3.21, 3.22], ["Cd", -0.05, 3.22, -3.22], ["Cd", 3.22, 0.03, 3.23], ["Cd", -3.17, -3.29, 0.03], ["Cd", 3.2, -3.28, -0.02], ["Cd", 0.02, -3.3, -3.22], ["Cd", 0.02, -3.3, 3.23]]}}}, "notes": {"on all the methods": ["Charges from +4 to −2 were calculated, in a supercell of 54 atoms whose images lie 13.8 Å apart. There, at one mean-value k-point, away from Γ, VASP relaxed 55 defect structures with PBEsol, and then, with r²SCAN+rVV10, the best at each charge that the defect held. A relaxation stops, often at its first step in the second functional, once it is predicted to gain under 4 meV more in the first or 8 meV in the second (16 after its first step), and that gain is counted. One that runs out of steps may have up to 50 meV left. The size correction (after Kumagai and Oba) uses a static permittivity of 10.4. Of the structures in PBEsol, 28 began from random distortions, at charges of +2, +1, 0, −1 and −2. Where PBEsol left other forms near the best there, the lowest few were relaxed in r²SCAN+rVV10 too. That stage found no clearly lower state that is counted. After all that, one more structure was supplied, since other runs of ours suggested a lower state or a further stable charge. At +1 there was one from a separate search of ours for the same defect, in r²SCAN and HSE06, whose moves of the atoms were copied from a wider supercell. That one was relaxed in r²SCAN+rVV10 in the first supercell and, if it was sound there, in the larger one, which decides. That lowered r²SCAN+rVV10's own state by 0.10 eV at +1. No such find was supplied at other charges, whose changes in the larger supercell stay as they were.", "Only the nearest neighbours are listed, so longer bonds may be left out.", "Every value leaves out spin–orbit coupling, which in r²SCAN+rVV10 narrows the host's gap by 0.26 eV (22%). It is strong in the 5d shell of Pt, so any level or spin that involves that shell is less sure.", "The host was relaxed with its symmetry kept. On a coarser k-mesh that both codes took, VASP's gap with the supercell's PAW files differs from our DFT code's in HSE06 by −0.092 eV (−5.8%), and in DD-RSH-CAM by −0.060 eV (−3.1%). The conduction-band bottom is set by our DFT code's gap, so depths below it from VASP's cells would change by as much against VASP's own.", "DD-RSH-CAM's share of exact exchange comes from the electronic permittivity in r²SCAN, and wasn't made self-consistent. Fitted to the screening in the random-phase approximation on r²SCAN's bands, its inverse range is 1.14 Å⁻¹.", "The search can still miss a lower structure. In 91 settled defects of a random sample, twelve further random starting structures at each charge that they held lowered the least energy at some Fermi level by over 0.1 eV in 11, in r²SCAN's first supercell. The median of those falls was 0.4 eV (17% of the gap), and the largest 1.9 eV. Counting unstable charges too, 27 of 424 states fell by over 0.1 eV. This record's values include no such further random structures.", "To scale any error here, 0.1 eV is 6.3% of this crystal's gap in HSE06. The tests and other runs of ours that the methods' notes cite mostly used earlier builds of the programs."], "on r²SCAN+rVV10": ["Aligned by the mean electrostatic potential, HSE06's valence-band top lies 0.25 eV below r²SCAN+rVV10's, and its conduction-band bottom 0.15 eV above r²SCAN+rVV10's, whose gap is 1.17 eV with the supercell's settings. Unless it is said below, a deep level stays put while those edges move, so its depth changes by that edge's shift.", "With r²SCAN+rVV10, VASP also relaxed the states that are stable or nearly so in a larger supercell, of 128 atoms whose images lie 18.4 Å apart, and corrected them likewise. That changed their energies by +0.17 eV at +2, −0.05 eV at +1, +0.11 eV at 0, +0.10 eV at −1 and −0.03 eV at −2. In that cell they and the perfect crystal were last relaxed with four k-points in place of one, which by itself changed their energies by up to 0.13 eV. The results include those changes, while the structures and the relaxation that follows a capture are the first cell's. Any other charge takes the change of the nearest one that was repeated. Counting from the valence-band top, the first cell alone gave (+2/+1) at 0.12 eV; (+1/0) at 0.26 eV; (0/−1) at 1.07 eV. A still larger cell might move (+1/0) and the formation energy by up to as much again, either way.", "At a charge of +1, with three unpaired electrons and 44% of the atoms' spin on one Pt, it has 4 Te at 2.64 Å, where Cd had 4 Te at 2.82 Å. At a charge of 0, with two unpaired electrons and 53% of the atoms' spin on one Pt, it has 4 Te at 2.63 to 2.68 Å, where Cd had 4 Te at 2.82 Å. At a charge of −1, with one unpaired electron and 60% of the atoms' spin on one Pt, it has 4 Te at 2.65 Å, where Cd had 4 Te at 2.82 Å.", "At a charge of −1 the defect can capture a hole from the valence-band top, which frees 1.06 eV. The atoms then move, by 6.5 amu^½ Å in mass-weighted distance, and give 0.20 eV to phonons, so the emission peaks at 0.86 eV. Of that relaxation, 0.05 eV is the correction for the cell's size, mostly for the ions' polarisation beyond it. The motion and its forces are only those within the cell. By the forces that set off that motion, the phonons' mean energy is 11 meV, and so the Huang–Rhys factor is 18. That makes the band 0.11 eV wide at half its height in the cold, and 0.24 eV at 300 K. The two states' parabolas cross 0.91 eV up, which is the classical barrier to capture without light. Any error in HSE06's gap passes into these energies. Stiff modes rule the phonons' mean energy, so the Huang–Rhys factor is a lower bound. This isn't the light of a transition within Pt's own d or f shells, which wasn't calculated. In our tests of an earlier version of this method in GaN, emission peaks were 0.15 to 0.9 eV too low, or 4 to 26% of its gap.", "Where Pt has a partly filled d or f shell, its levels are less sure, since r²SCAN misplaces such a shell.", "These numbers aren't settled, and are only for information. With the Fermi level at the valence-band top, the formation energy came out at 1.97 eV at a charge of +2.", "With the Fermi level at the valence-band top, the formation energy is 4.14 eV at a charge of +4 and 2.93 eV at +3. By these runs those charges are never stable, and in a larger cell the defect may not keep them.", "The formation energies count from the elements at 0 K, and not from a real growth, since a compound that limits that is held out so that predictions can be checked on it. So they don't tell how readily the defect forms, and may be below zero."], "on HSE06": ["Our DFT code then relaxed the perfect cell and eleven of the defect's structures in HSE06, on the same lattice but without dispersion forces. The perfect cell's atoms hardly moved. The valence-band top is the perfect cell's highest level, moved by HSE06's step from its k-point to the true top, and the gap of 1.6 eV is HSE06's by our DFT code.", "At each structure's end our DFT code searched for a lower electronic state, with the net spin free. The atoms were held in that search, so it can miss a state that is lower only once they have moved. For the states that count it found none more than 0.03 eV lower.", "At a charge of +1 the defect was also relaxed from the structure and spin that it has in DD-RSH-CAM, which gave no clearly lower state that it holds tightly. Last, this hybrid relaxed the defect straight from each supplied structure. At +1 that gave the state that counts, whose gain on relaxing is from there.", "With r²SCAN+rVV10, VASP also relaxed the states that are stable or nearly so in a larger supercell, of 128 atoms whose images lie 18.4 Å apart, and corrected them likewise. That changed their energies by +0.17 eV at +2, −0.05 eV at +1, +0.11 eV at 0, +0.10 eV at −1 and −0.03 eV at −2. In that cell they and the perfect crystal were last relaxed with four k-points in place of one, which by itself changed their energies by up to 0.13 eV. HSE06 wasn't run in that cell, and its energies at those charges are given the same changes. A still larger cell might move a level by up to as much again, either way. Any other charge takes the change of the nearest one that was repeated.", "As the Fermi level rises through the gap, the defect's charge goes from +1 to 0, then −1. (+1/0) lies 0.30 eV above the valence-band top and 1.28 eV below the conduction-band bottom. (0/−1) lies 0.99 eV above the valence-band top and 0.59 eV below the conduction-band bottom.", "Counting from the valence-band top, the study from r²SCAN+rVV10's energies, in the same gap, has (+1/0) at 0.42 eV; (0/−1) at 1.06 eV.", "At a charge of +1, with three unpaired electrons and 36% of the atoms' spin on one Pt, it has 4 Te at 2.64 Å, where Cd had 4 Te at 2.82 Å. At a charge of 0, with two unpaired electrons and 44% of the atoms' spin on one Pt, it has 4 Te at 2.63 to 2.68 Å, where Cd had 4 Te at 2.82 Å. At a charge of −1, with one unpaired electron and 52% of the atoms' spin on one Pt, it has 4 Te at 2.65 Å, where Cd had 4 Te at 2.82 Å.", "The defect's own relaxation in HSE06 gained 0.04 eV at +4, 0.04 eV at +3, 0.03 eV at +2, 0.01 eV at +1, 0.00 eV at 0, 0.00 eV at −1 and 0.01 eV at −2.", "At a charge of −1 the defect can capture a hole from the valence-band top, which frees 0.99 eV. The atoms then move, by 6.5 amu^½ Å in mass-weighted distance, and give 0.23 eV to phonons, so the emission peaks at 0.76 eV. Of that relaxation, 0.06 eV is the correction for the cell's size, mostly for the ions' polarisation beyond it. The motion and its forces are only those within the cell. By the forces that set off that motion, the phonons' mean energy is 11 meV, and so the Huang–Rhys factor is 20. That makes the band 0.12 eV wide at half its height in the cold, and 0.26 eV at 300 K. The two states' parabolas cross 0.63 eV up, which is the classical barrier to capture without light. Any error in HSE06's gap passes into these energies. Stiff modes rule the phonons' mean energy, so the Huang–Rhys factor is a lower bound. This isn't the light of a transition within Pt's own d or f shells, which wasn't calculated. This hybrid's light, as it's calculated here, wasn't checked against measurement.", "Where Pt has a partly filled d or f shell, its levels are less sure, since its starting structures and spins come mostly from semilocal functionals, and a hybrid too can misplace such a shell.", "The search can miss holes that are trapped on separate anions, and the hybrid was given a further start for them only where its notes say so, on one choice of atoms. So a state with several holes may lie lower than any here, by some tenths of an eV or more, which would move or add levels on the valence band's side."], "on DD-RSH-CAM": ["Our DFT code then relaxed the perfect cell and ten of the defect's structures in DD-RSH-CAM, on the same lattice but without dispersion forces. The perfect cell's atoms hardly moved. The valence-band top is the perfect cell's highest level, moved by DD-RSH-CAM's step from its k-point to the true top, and the gap of 2.0 eV is DD-RSH-CAM's by our DFT code. DD-RSH-CAM's share of exact exchange falls from 100% at short range to 13% at long range, which is the inverse of the crystal's electronic permittivity, and is half way between at 0.4 Å.", "At each structure's end our DFT code searched for a lower electronic state, with the net spin free. The atoms were held in that search, so it can miss a state that is lower only once they have moved. For the states that count it found none more than 0.03 eV lower.", "Last, this hybrid relaxed the defect straight from each supplied structure. At +1 that gave no clearly lower state that is counted.", "With r²SCAN+rVV10, VASP also relaxed the states that are stable or nearly so in a larger supercell, of 128 atoms whose images lie 18.4 Å apart, and corrected them likewise. That changed their energies by +0.17 eV at +2, −0.05 eV at +1, +0.11 eV at 0, +0.10 eV at −1 and −0.03 eV at −2. In that cell they and the perfect crystal were last relaxed with four k-points in place of one, which by itself changed their energies by up to 0.13 eV. DD-RSH-CAM wasn't run in that cell, and its energies at those charges are given the same changes. A still larger cell might move a level by up to as much again, either way. Any other charge takes the change of the nearest one that was repeated.", "As the Fermi level rises through the gap, the defect's charge goes from +1 to 0, then −1, then −2. (+1/0) lies 0.41 eV above the valence-band top and 1.55 eV below the conduction-band bottom. (0/−1) lies 1.16 eV above the valence-band top and 0.81 eV below the conduction-band bottom. (−1/−2) lies 1.91 eV above the valence-band top and 0.06 eV below the conduction-band bottom.", "Counting from the valence-band top, the study from r²SCAN+rVV10's energies, in HSE06's gap of 1.6 eV, has (+1/0) at 0.42 eV; (0/−1) at 1.06 eV. That puts (+1/0) 1.16 eV and (0/−1) 0.52 eV below HSE06's conduction-band bottom.", "At a charge of +1, with three unpaired electrons and 36% of the atoms' spin on one Pt, it has 4 Te at 2.64 Å, where Cd had 4 Te at 2.82 Å. At a charge of 0, with two unpaired electrons and 47% of the atoms' spin on one Pt, it has 4 Te at 2.63 to 2.68 Å, where Cd had 4 Te at 2.82 Å. At a charge of −1, with one unpaired electron and 59% of the atoms' spin on one Pt, it has 4 Te at 2.66 Å, where Cd had 4 Te at 2.82 Å. At a charge of −2, it has 4 Te at 2.62 Å, where Cd had 4 Te at 2.82 Å.", "The defect's own relaxation in DD-RSH-CAM gained 0.06 eV at +4, 0.04 eV at +3, 0.05 eV at +2, 0.01 eV at +1, 0.00 eV at 0, 0.01 eV at −1 and 0.01 eV at −2.", "At a charge of −1 the defect can capture a hole from the valence-band top, which frees 1.16 eV. The atoms then move, by 5.5 amu^½ Å in mass-weighted distance, and give 0.14 eV to phonons, so the emission peaks at 1.01 eV. Of that relaxation, 0.06 eV is the correction for the cell's size, mostly for the ions' polarisation beyond it. The motion and its forces are only those within the cell. By the forces that set off that motion, the phonons' mean energy is 18 meV, and so the Huang–Rhys factor is 8.0. That makes the band 0.12 eV wide at half its height in the cold, and 0.20 eV at 300 K. The two states' parabolas cross 1.8 eV up, which is the classical barrier to capture without light. Any error in DD-RSH-CAM's gap passes into these energies. The two charges' structures weren't found in matching places and orientations, and copies that are alike in the crystal can differ in energy in this supercell at its one k-point. So the final state was relaxed again from its copy nearest the initial structure, and ended 0.10 eV higher. The forces lead towards that copy, so the relaxation and distance above are to it. Stiff modes rule the phonons' mean energy, so the Huang–Rhys factor is a lower bound. This isn't the light of a transition within Pt's own d or f shells, which wasn't calculated. This hybrid's light, as it's calculated here, wasn't checked against measurement.", "Where Pt has a partly filled d or f shell, its levels are less sure, since its starting structures and spins come mostly from semilocal functionals, and a hybrid too can misplace such a shell. That near the conduction-band bottom, and at so high a charge, (−1/−2) may not lie in the gap at all, given the error of the correction for the cell's size.", "The search can miss holes that are trapped on separate anions, and the hybrid was given a further start for them only where its notes say so, on one choice of atoms. So a state with several holes may lie lower than any here, by some tenths of an eV or more, which would move or add levels on the valence band's side."]}, "run_times": ["HSE06 single point, with a search for lower states, in our DFT code, 2 runs (54 atoms): 19 to 20 s each on one H200.", "HSE06 relaxation, with a search for lower states, in our DFT code, 11 runs (54 atoms): 15 to 62 s each on one H200.", "HSE06 band edges of the host in our DFT code (2 atoms): 6 s on 16 vCPUs (AMD EPYC).", "DD-RSH-CAM single point, with a search for lower states, in our DFT code, 2 runs (54 atoms): 28 to 34 s each on one H200.", "DD-RSH-CAM relaxation, with a search for lower states, in our DFT code, 10 runs (54 atoms): 22 to 69 s each on one H200.", "DD-RSH-CAM band edges of the host in our DFT code (2 atoms): 7 s on 16 vCPUs (AMD EPYC).", "HSE06 relaxation, with a search for lower states, in our DFT code (54 atoms): 37 s on one H100.", "HSE06 relaxation, with a search for lower states, in our DFT code (54 atoms): 2,296 s on 8 vCPUs (Intel Xeon).", "DD-RSH-CAM relaxation, with a search for lower states, in our DFT code (54 atoms): 54 s on one H100.", "DD-RSH-CAM relaxation, with a search for lower states, in our DFT code (54 atoms): 1,941 s on 8 vCPUs (AMD EPYC).", "HSE06 single point of a reference in our DFT code, 2 runs (1 to 2 atoms): 9 to 24 s each on 8 vCPUs (AMD EPYC).", "r²SCAN+rVV10 single point, with a search for lower states, in our DFT code, 4 runs (54 atoms): 92 to 395 s each on 8 vCPUs (AMD EPYC, Intel Xeon).", "r²SCAN+rVV10 single point of a reference in our DFT code, 2 runs (1 to 2 atoms): 4 to 5 s each on 8 vCPUs (AMD EPYC)."]}